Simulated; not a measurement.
{"formula": "LuCuOS", "space_group": "P4/nmm", "property": "relaxed structure and formation energy", "method": {"name": "r²SCAN", "program": "dft", "known_error": "On compounds other than oxides and halides in our tests, it missed measured formation enthalpies by 0.06 eV per atom and volumes by 1.6% on average. Its competing phases and elements may have used any of our builds. Put on one zero, their energies agreed within 0.13 meV per atom in nine of ten, but about one magnetic run in fifty ended in another state."}, "notes": ["A learned potential took the relaxation's first steps, and DFT finished it. No distortion of lower symmetry was looked for, except any that an order of spins or orbitals brings, so the crystal may be unstable against one.", "The hull is built from a list of measured and predicted phases of these elements, in the same method. Most of those were relaxed by a learned potential and then loosely by DFT, which in a few left the potential's cell as it was.", "In our tests the cohesive energies of 22 transition metals missed by 0.4 eV per atom on average, and a compound carries its elements' errors in proportion.", "Our list of phases has no other structure of this formula, so none was compared.", "r²SCAN puts Cu's and Ag's filled d levels too high, so such a compound's gap is typically 0.6 to 1.1 eV too narrow, and can close."], "values": {"formation_energy_eV_per_atom": -2.183, "energy_above_hull_meV_per_atom": 61, "cohesive_energy_eV_per_atom": 5.69, "band_gap_eV": 1.75, "gap_is_direct": true, "least_direct_gap_eV": 1.75, "density_g_per_cm3": 8.17, "volume_Å3_per_atom": 14.55, "magnetic_order": "none", "dimensions_of_bonding": 3, "is_polar": false, "nearest_neighbours_Å": {"Lu–O": 2.18, "Cu–S": 2.39}, "neighbours": {"Lu": "4 O at 2.18 Å and 4 S at 3.07 Å [1 more S at 3.78 Å]", "Cu": "4 S at 2.39 Å and 4 Cu at 2.65 Å [CuS₄ tetrahedron, angles 103 to 113°]", "O": "4 Lu at 2.18 Å", "S": "4 Cu at 2.39 Å and 4 Lu at 3.07 Å"}, "shortest_distances_of_other_pairs_Å": {"Lu–Lu": 3.46, "Lu–Cu": 3.57}, "lowest_mixture_of_other_formulas": [{"formula": "Lu2O2S", "space_group": "P-3m1", "share_of_atoms": 0.625, "formation_energy_eV_per_atom": -3.457, "structure_is_from": "the Materials Project"}, {"formula": "Cu3S2", "space_group": "P-42_1m", "share_of_atoms": 0.312, "formation_energy_eV_per_atom": -0.267, "structure_is_by_analogy": true}, {"formula": "Cu", "share_of_atoms": 0.062}], "energy_above_that_mixture_meV_per_atom": 61}, "structure": {"origin_choice": 2, "cell": {"a": 3.743, "c": 8.31}, "sites": [["Lu", "2c", 0.25, 0.25, 0.3662], ["Cu", "2a", 0.75, 0.25, 0], ["O", "2b", 0.75, 0.25, 0.5], ["S", "2c", 0.25, 0.25, 0.8208]], "relaxed_in": "r²SCAN", "before_relaxation": {"source": "a calculated one from the Open Quantum Materials Database", "space_group": "P4/nmm", "origin_choice": 2, "cell": {"a": 3.745, "c": 8.257}, "sites": [["Lu", "2c", 0.25, 0.25, 0.367], ["Cu", "2a", 0.75, 0.25, 0], ["O", "2b", 0.75, 0.25, 0.5], ["S", "2c", 0.25, 0.25, 0.8198]]}}, "notes_on_the_results": {"notes": ["Through its 4 O and 4 S, Lu shares faces with 4 Lu, edges with 4 Lu and 4 Cu, and corners with 4 Lu and 8 Cu. Through its 4 S, Cu shares edges with 4 Lu and 4 Cu, and corners with 8 Lu and 4 Cu (Cu–S–Cu 103°).", "The formation energy is relative to hcp Lu (ferromagnetic in r²SCAN, unlike the real metal; the moments lower that metal by about 25 meV per Lu atom), fcc Cu, O₂ molecules and orthorhombic S₈.", "The relaxed crystal is itself among the listed phases, one built by analogy with a form of LaCuOS.", "No moments survive from a start with parallel spins.", "The band gap is direct, at Γ."]}, "run_times": {"relaxation_and_ground_state": ["The learned potential PET-MAD, first guess at the structure, which DFT may not use (8 atoms): 14 s on 4 vCPUs (AMD EPYC).", "r²SCAN single point, 2 runs (8 atoms): 8 s (294 k-points) and 11 s (72 k-points, spin-polarised) on 4 vCPUs (Intel Xeon).", "r²SCAN relaxation (8 atoms, 72 k-points, 5 steps): 8 s on 4 vCPUs (Intel Xeon).", "r²SCAN single point with band energies, 2 runs (8 atoms, 72 k-points): 5 s (bands at 3 k-points) and 16 s (bands at 69 k-points) on 4 vCPUs (Intel Xeon).", "Together these used 4.1 vCPU-minutes."]}}